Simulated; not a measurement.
{"formula": "Cu2CrTi3S8", "space_group": "R-3m", "property": "electric field gradients and quadrupole couplings", "method": {"name": "r²SCAN", "program": "dft", "known_error": "In our tests on 74 crystals, none a known magnet or with a U, 83 quadrupole couplings lay typically 10% from the measured ones, but small ones can be far off, and in four salts with nearly degenerate d orbitals Fe's Mössbauer splittings were mostly 1.6 to 3 times too large."}, "notes": ["The gradients are for atoms at rest. Vzz is the tensor's principal value of largest size. A coupling is the size of eQVzz/h, for the isotope's tabulated quadrupole moment Q (Stone, IAEA, INDC(NDS)-0833, 2021). A site's number counts its element's sites in the structure's order.", "The remaining notes are on the crystal's structure and ground state.", "Without a U, r²SCAN can turn an insulating sulfide or selenide with moments into a metal, as r²SCAN did GaV₄S₈ in our tests, though most such metals had no gap in HSE06 either.", "r²SCAN can give a metal moments that are too large, or that the real one lacks, and can choose the wrong order."], "caution": "Some of these results are doubtful; see the notes after them.", "structure": {"cell": {"a": 7.005, "c": 17.423}, "sites": [["Cu", "6c", 0, 0, 0.3742], ["Cr", "3a", 0, 0, 0], ["Ti", "9d", 0.5, 0, 0.5], ["S", "6c", 0, 0, 0.2455], ["S", "18h", 0.1587, 0.8413, 0.0843]], "relaxed_in": "r²SCAN", "starting_structure": "a guess, made by putting other elements into another crystal's structure, and relaxing or resizing it with learned potentials"}, "values": {"sites": {"Cu": {"Vzz_1e21_V_per_m2": 1.01, "asymmetry": 0.0, "Vzz_axis": "along c (towards a neighbouring S)", "isotope": "63Cu", "quadrupole_coupling_size_MHz": 5.37, "highest_NQR_line_MHz": 2.69}, "Cr": {"Vzz_1e21_V_per_m2": 1.26, "asymmetry": 0.0, "isotope": "53Cr", "quadrupole_coupling_size_MHz": 4.58, "highest_NQR_line_MHz": 2.29}, "Ti": {"Vzz_1e21_V_per_m2": -1.61, "asymmetry": 0.42, "isotope": "49Ti", "quadrupole_coupling_size_MHz": 9.59, "highest_NQR_line_MHz": 2.02}, "S1": {"Vzz_1e21_V_per_m2": 1.5, "asymmetry": 0.0, "isotope": "33S", "quadrupole_coupling_size_MHz": 2.51, "highest_NQR_line_MHz": 1.26}, "S2": {"Vzz_1e21_V_per_m2": 2.54, "asymmetry": 0.82, "isotope": "33S", "quadrupole_coupling_size_MHz": 4.26, "highest_NQR_line_MHz": 2.36}}}, "ground_state": {"method": "r²SCAN", "program": "dft", "energy_above_hull_meV_per_atom": 2, "magnetic_order": "ferrimagnetic", "kind_of_order_is_decided_in_this_method": false}, "notes_on_the_results": {"notes": ["At Cu, a coarser mesh of k-points changes the gradient by 9%.", "By Löwdin's projections, Cu's d orbitals hold 9.71 electrons, and dxy + dx²−y² − (dxz + dyz)/2 − dz² is +0.01, with z along the axis of Vzz. These counts move charge from anions to cations, so they compare only between sites with like neighbours, and to about 0.03 electron. A positive imbalance makes Vzz more positive, but uneven p orbitals, which aren't counted, often outweigh it.", "At Cr, Ti, S1 and S2, a coarser mesh of k-points may change the gradient by up to a quarter, or by 0.04 × 10²¹ V/m² where it is small.", "The gradients are those of the magnetic state, whose order, uneven filling of the orbitals or slight distortion can give a site a gradient or an asymmetry that the structure's symmetry forbids. Where it makes a site's atoms differ, the largest is given. Vzz runs from +0.88 to +1.01 at Cu, from +1.00 to +1.26 at Cr and from +1.39 to +1.50 at S1. An NQR line leaves out the hyperfine field of that order, which would split it.", "Where the asymmetry is near 1, Vzz's sign and axis say little.", "The remaining notes are on the crystal's structure and ground state.", "The magnetic order is undecided, since the lowest states are too close to rank with confidence."]}, "run_times": {"this_property": ["r²SCAN single point with electric field gradients, 2 runs (28 atoms, spin-polarised): 90 s (108 k-points) and 9.4 min (242 k-points) on 16 vCPUs (AMD EPYC).", "r²SCAN single point (28 atoms, 196 k-points, spin-polarised): 87 s on 16 vCPUs (AMD EPYC).", "Together these used 3.3 vCPU-hours."]}}